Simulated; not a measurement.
{"formula": "Ba8IrPt2", "space_group": "C2/m", "property": "orbital make-up of the electronic states", "method": {"name": "r²SCAN, with Löwdin's projections of the states", "program": "our DFT code", "known_error": "In our tests on 61 crystals, our DFT code and VASP agreed within 0.05 eV on a centre and 1 point on a share nine times in ten, but another choice of orbitals often changes a share by 10 to 60% of itself, and typically moves a centre by 0.1 eV, or by 0.3 for an early metal's d and 0.7 for a metal's p."}, "notes": ["Our DFT code projects the states on free atoms' orbitals, made orthogonal by Löwdin's method, and our own script averages over energy, so counts and shares are approximate.", "A shell's centre is the mean energy of the middle 80% of its filled states, over all its element's atoms, and its marks are the means around their 10% and 90% points. Its count includes its share of the bonds, so a formally empty shell has one too.", "Energies are from the Fermi level, and states are counted down to −12 eV, or −17 for Ba 5p. A shell may have gaps between its marks, so its centre is a mean and needn't be a level. Weight in a distant band can pull a mark far out, and the centre too.", "Densities of states are of both spins, and are converged to about 5%, except beside narrow peaks and in dips. Those at the Fermi level are averaged over about 0.1 eV, so beside a steep edge they take in its tail.", "The rest of the states lies in shells that aren't named, such as most elements' outer s, or in no orbital, as between the atoms. Most metals' empty p shells aren't projected on, so their neighbours' counts and shares take in part of that weight.", "The empty d shell of Ba is projected on for the shares, and not for the counts.", "The d shell of Ba is wide enough to take in part of the neighbours' states, so its weight at the Fermi level can be too high.", "These states are calculated without spin–orbit coupling, which would split Ba 5p, Ir 5d and Pt 5d."], "values": {"filled_shells": {"Ba 5p": {"electrons_per_atom": 6.0, "centre_eV": -14.09, "lower_mark_eV": -14.7, "upper_mark_eV": -13.7}, "Ir 5d": {"electrons_per_atom": 8.9, "centre_eV": -1.57, "lower_mark_eV": -1.8, "upper_mark_eV": -1.3}, "Pt 5d": {"electrons_per_atom": 9.5, "centre_eV": -2.8, "lower_mark_eV": -3.0, "upper_mark_eV": -2.5}}, "states_at_the_fermi_level_per_eV_per_atom": 0.66, "mean_states_per_eV_per_atom_in_ranges_from_the_fermi_level": {"−1.5 to 0 eV": 0.79, "−0.3 to 0 eV": 0.75, "0 to 0.3 eV": 0.58, "0 to 1.5 eV": 1.14}, "shares_at_the_fermi_level_percent": {"Ba 5d": 71, "Ir 5d": 2, "Pt 5d": 1, "the rest": 26}, "states_at_the_fermi_level_per_eV_per_atom_of_its_element": {"Ba 5d": 0.64, "Ir 5d": 0.14, "Pt 5d": 0.047}}, "structure": {"cell": {"a": 15.304, "b": 9.24, "c": 7.697, "beta": 107.75}, "sites": [["Ba", "4i", 0.1252, 0, 0.7629], ["Ba", "4i", 0.3762, 0, 0.2634], ["Ba", "8j", 0.1283, 0.2267, 0.2584], ["Ir", "2a", 0, 0, 0], ["Pt", "4i", 0.263, 0, 0.518]], "relaxed_in": "r²SCAN", "starting_structure": "a calculated one from the Alexandria database"}, "ground_state": {"method": "r²SCAN", "program": "our DFT code", "energy_above_hull_meV_per_atom": 54, "magnetic_order": "none"}, "notes_on_the_results": {"notes": ["Within 1.5 eV of the Fermi level the density of states, per eV and atom and averaged over about 0.1 eV, is highest (1.95) at the upper end of that range. Within 1.5 eV of the Fermi level it is lowest (0.20) at −0.85 eV."]}, "run_times": {"this_property": ["Our DFT code, r²SCAN single point with density of states, 2 runs (11 atoms, 5×5×5 k-mesh, 9×9×9 k-mesh for the density of states): 67 to 72 s each on 16 vCPUs (AMD EPYC).", "Of these, the runs added for the analysis of the shells (methods run: r²SCAN) used 18 vCPU-minutes.", "Of these, the runs added for the analysis of the Fermi level (methods run: r²SCAN) used 19 vCPU-minutes.", "A calculation may also rest on runs that weren't added for it."]}}